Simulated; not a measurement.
{"formula": "Pu7O12", "space_group": "R-3", "property": "relaxed structure and formation energy", "method": {"name": "r²SCAN", "program": "dft", "known_error": "On compounds of Pa to Cm in our tests, with or without rVV10, it missed over 50 measured formation enthalpies by 0.07 to 0.08 eV per atom and 147 volumes by 2.2% on average."}, "notes": ["A learned potential took the relaxation's first steps, and DFT finished it. No distortion of lower symmetry was looked for, except any that an order of spins or orbitals brings, so the crystal may be unstable against one.", "The values with spin–orbit coupling rest on a further run, with no atom moved and the spins started along c. All the others leave it out. With Pa to Cm we haven't tested the coupling's effect on the formation energy against measurement, and it can differ much between functionals and between programs.", "The hull is built from a list of measured and predicted phases of these elements, in the same method. Most of those were relaxed by a learned potential and then loosely by DFT, which in a few left the potential's cell as it was.", "In our tests the cohesive energies of Th to Cm missed by up to 1 eV per atom.", "The density takes Pu's mass number as 244.", "The states at the Fermi level are averaged over about 0.1 eV.", "A label such as Pu1 counts that element's sites, in the structure's order.", "Our list of phases has no other structure of this formula, so none was compared.", "A partly filled 5f shell has several states in r²SCAN, and a calculation can end in one that is up to 0.1 eV per atom above the lowest, with another gap and another ranking of the magnetic orders.", "The moments on plutonium are the spins alone, without the orbital moment, which opposes the spin and is usually as large or larger. The real moments on plutonium, and their order, may be quite different, or they may vanish.", "Plutonium has no stable isotope, so this crystal is radioactive.", "r²SCAN can give a metal moments that are too large, or that the real one lacks, and can choose the wrong order."], "caution": "Some of these results are doubtful; see the notes after them.", "structure": {"cell": {"a": 10.221, "c": 9.495}, "sites": [["Pu", "3a", 0, 0, 0], ["Pu", "18f", 0.0472, 0.2542, 0.6546], ["O", "18f", 0.0368, 0.2248, 0.4018], ["O", "18f", 0.0405, 0.217, 0.8963]], "relaxed_in": "r²SCAN", "before_relaxation": {"source": "a guess, made by putting other elements into another crystal's structure, and relaxing or resizing it with learned potentials", "space_group": "R-3", "cell": {"a": 10.184, "c": 9.438}, "sites": [["Pu", "3a", 0, 0, 0], ["Pu", "18f", 0.0473, 0.2523, 0.6561], ["O", "18f", 0.0378, 0.2226, 0.3996], ["O", "18f", 0.0416, 0.217, 0.8957]]}}, "values": {"formation_energy_eV_per_atom": -3.528, "energy_above_hull_meV_per_atom": 0, "cohesive_energy_eV_per_atom": 6.52, "band_gap_eV": 0.0, "states_at_fermi_level_per_eV_per_atom": 1.07, "unenhanced_sommerfeld_coefficient_mJ_per_K2_per_mol_of_atoms": 2.51, "density_g_per_cm3": 11.02, "volume_Å3_per_atom": 15.07, "magnetic_order": "ferromagnetic", "kind_of_order_is_decided_in_this_method": true, "net_moment_μB_per_formula_unit": 32.0, "formation_energy_with_spin_orbit_eV_per_atom": -3.535, "band_gap_with_spin_orbit_eV": 0.0, "states_at_fermi_level_with_spin_orbit_per_eV_per_atom": 1.09, "dimensions_of_bonding": 3, "is_polar": false, "nearest_neighbours_Å": {"Pu–O": 2.27}, "neighbours": {"Pu1": "6 O at 2.27 Å [PuO₆ octahedron, angles 77 to 103°]", "Pu2": "7 O at 2.29 to 2.55 Å", "O1": "4 Pu at 2.29 to 2.41 Å", "O2": "4 Pu (1 at 2.27, 2 at 2.32 and 1 at 2.55 Å)"}, "shortest_distances_of_other_pairs_Å": {"Pu–Pu": 3.72}, "lowest_mixture_of_other_formulas": [{"formula": "Pu5O9", "space_group": "P-1", "share_of_atoms": 0.737, "formation_energy_eV_per_atom": -3.558, "structure_is_by_analogy": true}, {"formula": "Pu2O3", "space_group": "Ia-3", "share_of_atoms": 0.263, "formation_energy_eV_per_atom": -3.435, "structure_is_from": "the Materials Project"}], "energy_above_that_mixture_meV_per_atom": -3}, "notes_on_the_results": {"notes": ["Through its 6 O, Pu1 shares edges with 6 Pu, and corners with 6 Pu (Pu–O–Pu 124°). Through its 7 O, Pu2 shares edges with 9 Pu, and corners with 3 Pu.", "The formation energy is relative to distorted δ-Pu (not its usual form, antiferromagnetic in r²SCAN, unlike the real metal) and O₂ molecules.", "The relaxed crystal is itself among the listed phases, one built by analogy with a form of Ce₇O₁₂.", "r²SCAN puts the filled 5f levels of plutonium too high and the empty ones too low, which can close a gap, and then makes its magnetic order unreliable. Such salts are usually insulators, so the real crystal may well have a gap."]}, "run_times": {"relaxation_and_ground_state": ["The learned potential PET-OMat, first guess at the structure, which DFT may not use (19 atoms): 13 s on 4 vCPUs (AMD EPYC).", "r²SCAN single point (19 atoms, 54 k-points, spin-polarised): 2.7 min on 4 vCPUs (Intel Xeon).", "r²SCAN single point, 20 runs (spin-polarised): from 35 s (19 atoms, 100 k-points, light settings) to 15 min (38 atoms, 216 k-points) on 16 vCPUs, summing to 57 min.", "r²SCAN relaxation, 2 runs (spin-polarised): 2.5 min (19 atoms, 160 k-points, 7 steps) and 4.9 min (38 atoms, 81 k-points, 6 steps) on 16 vCPUs.", "r²SCAN relaxation (38 atoms, 84 k-points, spin-polarised, 8 steps): 74 min on 32 vCPUs (Intel Xeon).", "r²SCAN relaxation, with its SCF unconverged (38 atoms, 84 k-points, spin-polarised): 7.4 min on 16 vCPUs (Intel Xeon).", "r²SCAN single point with band energies, 2 runs (19 atoms, 432 k-points, spin-polarised): 4.3 min (bands at 22 k-points) and 4.7 min (bands at 138 k-points) on 16 vCPUs (Intel Xeon).", "r²SCAN single point with density of states (19 atoms, 81 k-points, 648-point k-mesh for the density of states, spin-polarised): 34 s on 16 vCPUs (AMD EPYC).", "r²SCAN+SOC single point with density of states (19 atoms, 81 k-points, 648-point k-mesh for the density of states): 13 min on 16 vCPUs (Intel Xeon).", "Together these used 65 vCPU-hours."]}}